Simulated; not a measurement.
{"formula": "BiSbTe3", "space_group": "R3m", "property": "orbital make-up of the electronic states", "method": {"name": "r²SCAN+rVV10, with Löwdin's projections of the states", "program": "our DFT code", "known_error": "In our tests on 61 crystals, our DFT code and VASP agreed within 0.05 eV on a centre and 1 point on a share nine times in ten, but another choice of orbitals often changes a share by 10 to 60% of itself, and typically moves a centre by 0.1 eV, or by 0.3 for an early metal's d and 0.7 for a metal's p."}, "notes": ["Our DFT code projects the states on free atoms' orbitals, made orthogonal by Löwdin's method, and our own script averages over energy, so counts and shares are approximate.", "A shell's centre is the mean energy of the middle 80% of its filled states, over all its element's atoms, and its marks are the means around their 10% and 90% points. Its count includes its share of the bonds, so a formally empty shell has one too.", "Energies are from the valence-band top, and states are counted down to −17 eV. A shell may have gaps between its marks, so its centre is a mean and needn't be a level. Weight in a distant band can pull a mark far out, and the centre too.", "The shares of the highest filled and the lowest empty state are means over any states that are degenerate with them. Those within 0.3 eV can differ, since a flatter band nearby can outweigh that state.", "The rest of the states lies in shells that aren't named, such as most elements' outer s, or in no orbital, as between the atoms.", "These states are calculated without spin–orbit coupling, which would split Bi 6p, Sb 5p and Te 5p, and could mix or swap the make-up of the band edges.", "The remaining notes are on the crystal's structure and ground state.", "Without spin–orbit coupling, the gap in r²SCAN+rVV10 of a compound of Pb, Bi or Po can be far wider than the real one, as it is in PbTe and Bi₂Te₃.", "With spin–orbit coupling a gap in r²SCAN+rVV10 is usually too narrow, so it needn't be nearer the real one than the gap without."], "values": {"filled_shells": {"Bi 6s": {"electrons_per_atom": 2.0, "centre_eV": -11.05, "lower_mark_eV": -13.1, "upper_mark_eV": -4.9}, "Bi 6p": {"electrons_per_atom": 2.6, "centre_eV": null, "lower_mark_eV": null, "upper_mark_eV": -1.9}, "Sb 5s": {"electrons_per_atom": 1.9, "centre_eV": -8.98, "lower_mark_eV": -12.4, "upper_mark_eV": -2.1}, "Sb 5p": {"electrons_per_atom": 2.7, "centre_eV": null, "lower_mark_eV": null, "upper_mark_eV": -2.1}, "Te 5s": {"electrons_per_atom": 1.9, "centre_eV": -11.08, "lower_mark_eV": -12.7, "upper_mark_eV": -7.3}, "Te 5p": {"electrons_per_atom": 4.3, "centre_eV": -2.57, "lower_mark_eV": -5.5, "upper_mark_eV": -0.8}}, "shares_within_0.3_eV_of_the_valence_band_top_percent": {"Te 5p": 75, "Sb 5s": 9, "Bi 6p": 4, "Sb 5p": 4, "Bi 6s": 3, "Te 5s": 2, "the rest": 2}, "shares_within_0.3_eV_of_the_conduction_band_bottom_percent": {"Sb 5p": 37, "Bi 6p": 26, "Te 5p": 23, "Te 5s": 10, "Sb 5s": 1, "Bi 6s": 1, "the rest": 4}, "shares_of_the_highest_filled_state_percent": {"Te 5p": 80, "Sb 5s": 10, "Bi 6s": 6, "Te 5s": 1, "the rest": 4}, "shares_of_the_lowest_empty_state_percent": {"Sb 5p": 41, "Bi 6p": 28, "Te 5s": 21, "Te 5p": 5, "the rest": 4}}, "structure": {"cell": {"a": 4.338, "c": 31.251}, "sites": [["Bi", "3a", 0, 0, 0], ["Sb", "3a", 0, 0, 0.2046], ["Te", "3a", 0, 0, 0.3893], ["Te", "3a", 0, 0, 0.6006], ["Te", "3a", 0, 0, 0.8181]], "relaxed_in": "r²SCAN+rVV10", "starting_structure": "a calculated one from the Materials Project"}, "ground_state": {"method": "r²SCAN+rVV10", "program": "our DFT code", "energy_above_hull_meV_per_atom": 2, "magnetic_order": "none"}, "notes_on_the_results": {"notes": ["Part of Bi 6p lies far down, among the s bands, which pull its lower mark down to −9.3 eV, and can pull its centre too, which comes out at −3.80 eV, so neither is given as a value.", "Part of Sb 5p lies far down, among the s bands, which pull its lower mark down to −9.3 eV, and can pull its centre too, which comes out at −3.94 eV, so neither is given as a value."]}, "run_times": {"this_property": ["Our DFT code, r²SCAN+rVV10 single point with density of states (5 atoms, 8×8×8 k-mesh, 15×15×15 k-mesh for the density of states): 24 s on 16 vCPUs (AMD EPYC)."]}}